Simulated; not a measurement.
{"formula": "TiVIr2", "space_group": "P4/mmm", "property": "orbital make-up of the electronic states", "method": {"name": "r²SCAN, with Löwdin's projections of the states", "program": "our DFT code", "known_error": "In our tests on 61 crystals, our DFT code and VASP agreed within 0.05 eV on a centre and 1 point on a share nine times in ten, but another choice of orbitals often changes a share by 10 to 60% of itself, and typically moves a centre by 0.1 eV, or by 0.3 for an early metal's d and 0.7 for a metal's p."}, "notes": ["Our DFT code projects the states on free atoms' orbitals, made orthogonal by Löwdin's method, and our own script averages over energy, so counts and shares are approximate.", "A shell's centre is the mean energy of the middle 80% of its filled states, over all its element's atoms, and its marks are the means around their 10% and 90% points. Its count includes its share of the bonds, so a formally empty shell has one too.", "Energies are from the Fermi level, and states are counted down to −12 eV, or −17 for Ti 3d and V 3d. A shell may have gaps between its marks, so its centre is a mean and needn't be a level. Weight in a distant band can pull a mark far out, and the centre too.", "Densities of states are of both spins, and are converged to about 5%, except beside narrow peaks and in dips. Those at the Fermi level are averaged over about 0.1 eV, so beside a steep edge they take in its tail.", "The rest of the states lies in shells that aren't named, such as most elements' outer s, or in no orbital, as between the atoms. Most metals' empty p shells aren't projected on, so their neighbours' counts and shares take in part of that weight.", "These states are calculated without spin–orbit coupling, which would split Ir 5d.", "The remaining notes are on the crystal's structure and ground state.", "r²SCAN can give a metal moments that are too large, or that the real one lacks, and can choose the wrong order."], "structure": {"cell": {"a": 4.022, "c": 3.556}, "sites": [["Ti", "1a", 0, 0, 0], ["V", "1c", 0.5, 0.5, 0], ["Ir", "2e", 0, 0.5, 0.5]], "relaxed_in": "r²SCAN", "starting_structure": "a calculated one from the Alexandria database"}, "values": {"filled_shells": {"Ti 3d": {"electrons_per_atom": 2.8, "centre_eV": -2.63, "lower_mark_eV": -5.3, "upper_mark_eV": -0.3}, "V 3d": {"electrons_per_atom": 3.8, "centre_eV": -2.17, "lower_mark_eV": -5.0, "upper_mark_eV": -0.3}, "Ir 5d": {"electrons_per_atom": 8.0, "centre_eV": -3.4, "lower_mark_eV": -5.3, "upper_mark_eV": -1.3}}, "states_at_the_fermi_level_per_eV_per_atom": 0.7, "mean_states_per_eV_per_atom_in_ranges_from_the_fermi_level": {"−1.5 to 0 eV": 0.83, "−0.3 to 0 eV": 0.87, "0 to 0.3 eV": 0.67, "0 to 1.5 eV": 0.85}, "shares_at_the_fermi_level_percent": {"V 3d": 40, "Ir 5d": 23, "Ti 3d": 23, "the rest": 14}, "states_at_the_fermi_level_per_eV_per_atom_of_its_element": {"Ti 3d": 0.63, "V 3d": 1.12, "Ir 5d": 0.33}}, "ground_state": {"method": "r²SCAN", "program": "our DFT code", "energy_above_hull_meV_per_atom": 51, "magnetic_order": "antiferromagnetic"}, "notes_on_the_results": {"notes": ["Within 1.5 eV of the Fermi level the density of states, per eV and atom and averaged over about 0.1 eV, is highest (1.35) at the upper end of that range. Within 1.5 eV of the Fermi level it is lowest (0.66) at +0.15 eV."]}, "run_times": {"this_property": ["Our DFT code, r²SCAN single point with density of states (8 atoms, 441 k-points, 2,704-point k-mesh for the density of states, spin-polarised): 16 s on 16 vCPUs (AMD EPYC)."]}}